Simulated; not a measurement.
{"molecule": "CoCp(CO)(CNMe)", "what": "How carbonyl(cyclopentadienyl)(methyl isocyanide)cobalt ionises, takes up an electron and breaks into ions, in the gas", "formula": "C8H8CoNO", "ligands": {"Cp": "cyclopentadienyl", "CO": "carbonyl", "CNMe": "methyl isocyanide"}, "about": "Each species is calculated as one molecule in vacuum, in its lowest form found. Molecules are chosen to fill series, and some have never been made.", "series": ["The ions of MCp(CO)(CNMe), in the gas", "The ions of CoCp(CO)L (L neutral), in the gas", "Ions by the loss of Cp from MCp(CO)(CNMe), in the gas", "Ions by the loss of Cp from CoCp(CO)L (L neutral), in the gas", "Ions by the loss of CO from MCp(CO)(CNMe), in the gas", "Ions by the loss of CO from CoCp(CO)L (L neutral), in the gas", "Ions by the loss of CNMe from MCp(CO)(CNMe), in the gas", "Ions by the loss of L from CoCp(CO)L (L neutral), in the gas"], "method": {"program": "PySCF 2.15.1, with density fitting. Our own code converges most of its orbitals, by direct minimisation, moves the atoms, and does some of its sums in a faster order.", "structures": "Relaxed in ωB97X-D3(BJ) and def2-TZVP (def2-SVP on C and H past 12 atoms), with core potentials beyond Kr, and with diffuse s and p functions for an anion. Differences of its forces gave the harmonic vibrations. Hirshfeld's charges and spins rest on spherical, spin-restricted Hartree–Fock atoms in their ground configurations, with fractional fillings.", "search": "A neutral's shapes, conformers and spins were searched with the learned potential OrbMol-v2, and then with DFT. Each ion was relaxed in its likely spins, first in def2-SVP, from the neutral's structure, from forms that the potential proposed and, with up to 8 atoms, from stretched and bent ones. It's the lowest form that any start reached, even if its bonds changed. Other isomers weren't searched for, and may lie lower.", "energies": "Differences of single points on those structures, with all electrons and scalar relativity (X2C), in x2c-TZVPPall with diffuse s, p and d functions (on H, x2c-TZVPall with a diffuse s). Each electronic state is the lowest found in ωB97X-D3(BJ), and the other methods start from it. Open shells are unrestricted, and so is a singlet where that was found to lower it. The main method is ωB97M-V, whose VV10 term is added after convergence, and B2GP-PLYP is a double hybrid. Each species has the spin that is lowest in ωB97M-V, unless all three other functionals put another lower. PBE0, and r²SCAN more so, tend to spread a hole or an extra electron too widely, which makes such ions too stable. An anion counts only if it holds its electron, in ωB97M-V and at its own structure, since the energy of one that doesn't depends on the basis.", "shared_terms": "Every method's value includes the same spin–orbit shift, from two-component X2C with Boettger's screening, in a split-valence basis, with 30% exact and 70% non-collinear Slater exchange, whose spin part is scaled where a transition metal's spin would otherwise change. In tests that scaling itself lowered a state by up to 0.14 eV (2% of an ionisation energy), and which states had it isn't recorded. The shift can also miss much of a degenerate level's lowering, which matters most in small radicals of heavy metals. Adiabatic values and thresholds are for 0 K, with the same unscaled zero-point energies. Vertical ones have none. An affinity is positive where the anion lies below the neutral.", "neutrals_whose_search_was_refined_in_PBE0-D3(BJ)_in_dft": ["CoCp(CO)(CNMe)", "Cp", "CoCp(CNMe)", "CO", "CoCp(CO)", "CNMe"]}, "checks_against_measurements": ["On 24 measured vertical ionisation energies of transition metals' compounds (d⁰ and d¹⁰ halides and oxides, metallocenes and two carbonyls), ωB97M-V is off by a mean of 0.22 eV (2.3%), which passes the limit of 5% that was set beforehand, as do its trends. Its mean signed error is -0.7%, and its largest is 0.64 eV. Its differences between related molecules are 32% off, and 27 of the 30 that are clearly not zero have the right sign. The other methods' mean errors are PBE0-D3(BJ) 3.5% on 24, r²SCAN-D4 4.2% on 24, B2GP-PLYP-D3(BJ) 4.2% on 24, CCSD(T) 1.6% on 16.", "On 23 measured adiabatic ionisation energies of transition metals' compounds (small oxides, carbonyls, Cp compounds and three monofluorides), ωB97M-V is off by a mean of 0.22 eV (2.9%), which passes the limit of 5% that was set beforehand, as do its trends. It had no case like this one, so this counts as unchecked.", "On 36 measured adiabatic electron affinities of transition metals' compounds (mostly oxides and carbonyls, with only two halides), ωB97M-V is off by a mean of 0.20 eV (9.8%), which passes the limit of 12% that was set beforehand, as do its trends. It had no case like this one, so this counts as unchecked.", "On 14 measured vertical detachment energies (two thirds of them of metal halides' closed-shell anions), ωB97M-V is off by a mean of 0.13 eV (2.7%), but that is too few to judge. It gave no value for 1 more. Its mean signed error is -2.0%, and its largest is 0.22 eV. Its differences between related molecules are 17% off, and 5 of the 5 that are clearly not zero have the right sign. The other methods' mean errors are PBE0-D3(BJ) 11.1% on 14, r²SCAN-D4 15.0% on 14, B2GP-PLYP-D3(BJ) 5.4% on 14, CCSD(T) 1.2% on 14.", "On 16 measured thresholds of dissociative ionisation (of halomethanes, three hydrides and three carbonyls), ωB97M-V is off by a mean of 0.25 eV (2.1%), which passes the limit of 3% that was set beforehand, as do its trends. It had no case like this one, so this counts as unchecked.", "Vertical affinities and the other thresholds have no check of their own."], "check_of_the_search": "120 of these molecules, of up to 25 atoms, were drawn at random and calculated again from other starts, with twice the search. Of 63 main-group ones, 59 kept their ionisation energies and adiabatic affinity within 0.05 eV (about 0.5% of an ionisation energy), and in 1 a value changed by over 0.2 eV or only one search found the ion. Of 57 with a transition metal, 54 kept their ionisation energies and adiabatic affinity within 0.05 eV (about 0.5% of an ionisation energy), and in none a value changed by over 0.2 eV or only one search found the ion.", "check_in_a_second_code": "Psi4 1.11 repeated ωB97M-V's single points for 56 small molecules drawn at random, from its own first guess and with no search for the electronic state. Of 99 adiabatic ionisation energies and affinities, 88 agree within 0.02 eV (about 0.2% of an ionisation energy, or 1% of an affinity), and 9 differ by over 0.1 eV. In 8 of those Psi4's total energies are the higher, as they would be if it stopped in a higher state. The median difference is 0.3 meV. ", "doubts": ["Some of these results are doubtful; see the notes after them."], "ionisation": {"vertical_ionisation_energy": {"eV": {"ωB97M-V": 6.28, "PBE0-D3(BJ)": 6.32, "r²SCAN-D4": 6.51, "B2GP-PLYP-D3(BJ)": 7.42}, "agreement": "They agree on its sign, and span 1.14 eV (18% of ωB97M-V's).", "of_which_eV": {"spin–orbit": 0.0}}, "adiabatic_ionisation_energy": {"eV": {"ωB97M-V": 5.9, "PBE0-D3(BJ)": 6.05, "r²SCAN-D4": 6.37, "B2GP-PLYP-D3(BJ)": 7.2}, "agreement": "They agree on its sign, and span 1.30 eV (22% of ωB97M-V's).", "of_which_eV": {"zero-point": 0.02, "spin–orbit": 0.0}}, "the_ion's_relaxation_from_the_neutral's_structure_in_ωB97M-V_eV": -0.4, "the_orbital_that_is_emptied_in_ωB97M-V": {"percent_on": {"Co 3d": 63, "C 2p": 24, "N 2p": 6}, "rms_radius_Å": 1.6, "without_that_electron_it_is_a": "doublet"}}, "attachment": {"adiabatic_electron_affinity": {"eV": {"ωB97M-V": 0.2, "PBE0-D3(BJ)": 0.28, "r²SCAN-D4": 0.26, "B2GP-PLYP-D3(BJ)": -1.94}, "agreement": "They disagree on its sign, and span 2.22 eV (1110% of ωB97M-V's).", "of_which_eV": {"zero-point": 0.17, "spin–orbit": 0.0}}, "anion's_vertical_detachment_energy": {"eV": {"ωB97M-V": 1.14, "PBE0-D3(BJ)": 1.21, "r²SCAN-D4": 1.16, "B2GP-PLYP-D3(BJ)": 0.82}, "agreement": "They agree on its sign, and span 0.39 eV (34% of ωB97M-V's).", "of_which_eV": {"spin–orbit": 0.0}}, "the_extra_electron's_orbital_in_the_relaxed_anion_in_ωB97M-V": {"percent_on": {"Co 3d": 66, "C 2p": 19, "C 2s": 10}, "rms_radius_Å": 1.5, "note": "One of the two states is a broken-symmetry singlet, which can make this orbital too local.", "without_that_electron_it_is_a": "singlet"}, "notes": ["At the neutral's structure, CoCp(CO)(CNMe)⁻ isn't bound in these calculations, so no vertical affinity is given.", "With its dipole of 4.3 D in ωB97M-V, the neutral may hold an electron very weakly at its own structure, farther out than these bases reach."]}, "breaking": {"a_threshold_is": "The least energy that an electron has to bring, for two parts at rest in their lowest forms. An ion can appear later than that, since no barrier or rate of breaking is calculated, and attachment happens only at the molecule's resonances, which aren't calculated either. A negative threshold means that the step gives out energy. To break a bond into neutrals or an ion pair, an electron usually has to excite the molecule first, which can take several eV more than the energy given. Only the breaks that are listed were calculated, and another, such as one within a ligand or the loss of H2 or HX, may need less.", "breaks": [{"parts": [{"species": "Co(CO)(CNMe)", "name": "carbonyl(methyl isocyanide)cobalt", "spins": {"Co(CO)(CNMe)": "doublet", "Co(CO)(CNMe)⁺": "triplet", "Co(CO)(CNMe)⁻": "singlet"}, "in_ωB97M-V_eV": {"adiabatic ionisation energy": 5.62, "adiabatic electron affinity": 0.49}}, {"species": "Cp", "name": "cyclopentadienyl radical", "spins": {"Cp": "doublet", "Cp⁺": "triplet", "Cp⁻": "singlet"}, "in_ωB97M-V_eV": {"adiabatic ionisation energy": 8.32, "adiabatic electron affinity": 1.78}}], "thresholds": [{"bond dissociation energy at 0 K": "CoCp(CO)(CNMe) → Co(CO)(CNMe) + Cp", "eV": {"ωB97M-V": 3.15, "PBE0-D3(BJ)": 3.17, "r²SCAN-D4": 3.53, "B2GP-PLYP-D3(BJ)": 3.56}, "agreement": "They agree on its sign, and span 0.41 eV (13% of ωB97M-V's).", "of_which_eV": {"zero-point": -0.22, "spin–orbit": -0.01}}, {"dissociative ionisation": "e⁻ + CoCp(CO)(CNMe) → Co(CO)(CNMe)⁺ + Cp + 2 e⁻", "eV": {"ωB97M-V": 8.78, "PBE0-D3(BJ)": 8.96, "r²SCAN-D4": 9.77, "B2GP-PLYP-D3(BJ)": 10.18}, "agreement": "They agree on its sign, and span 1.40 eV (16% of ωB97M-V's).", "of_which_eV": {"zero-point": -0.21, "spin–orbit": 0.0}, "dissociation_energy_of_CoCp(CO)(CNMe)⁺_into_these_in_ωB97M-V_eV": 2.88}, {"dissociative ionisation": "e⁻ + CoCp(CO)(CNMe) → Co(CO)(CNMe) + Cp⁺ + 2 e⁻", "eV": {"ωB97M-V": 11.47, "PBE0-D3(BJ)": 11.41, "r²SCAN-D4": 11.72, "B2GP-PLYP-D3(BJ)": 11.75}, "agreement": "They agree on its sign, and span 0.34 eV (3% of ωB97M-V's).", "of_which_eV": {"zero-point": -0.15, "spin–orbit": -0.01}, "dissociation_energy_of_CoCp(CO)(CNMe)⁺_into_these_in_ωB97M-V_eV": 5.57}, {"dissociative attachment": "e⁻ + CoCp(CO)(CNMe) → Co(CO)(CNMe)⁻ + Cp", "eV": {"ωB97M-V": 2.66, "PBE0-D3(BJ)": 2.52, "r²SCAN-D4": 2.72, "B2GP-PLYP-D3(BJ)": 4.21}, "agreement": "They agree on its sign, and span 1.69 eV (64% of ωB97M-V's).", "of_which_eV": {"zero-point": -0.27, "spin–orbit": -0.01}, "dissociation_energy_of_CoCp(CO)(CNMe)⁻_into_these_in_ωB97M-V_eV": 2.86}, {"dissociative attachment": "e⁻ + CoCp(CO)(CNMe) → Co(CO)(CNMe) + Cp⁻", "eV": {"ωB97M-V": 1.37, "PBE0-D3(BJ)": 1.44, "r²SCAN-D4": 1.84, "B2GP-PLYP-D3(BJ)": 1.73}, "agreement": "They agree on its sign, and span 0.47 eV (34% of ωB97M-V's).", "of_which_eV": {"zero-point": -0.22, "spin–orbit": -0.01}, "dissociation_energy_of_CoCp(CO)(CNMe)⁻_into_these_in_ωB97M-V_eV": 1.57}, {"ion pair": "e⁻ + CoCp(CO)(CNMe) → Co(CO)(CNMe)⁺ + Cp⁻ + e⁻", "eV": {"ωB97M-V": 6.99, "PBE0-D3(BJ)": 7.22, "r²SCAN-D4": 8.08, "B2GP-PLYP-D3(BJ)": 8.35}, "agreement": "They agree on its sign, and span 1.36 eV (19% of ωB97M-V's).", "of_which_eV": {"zero-point": -0.21, "spin–orbit": 0.0}}]}, {"parts": [{"species": "CoCp(CNMe)", "name": "(cyclopentadienyl)(methyl isocyanide)cobalt", "spins": {"CoCp(CNMe)": "triplet", "CoCp(CNMe)⁺": "quartet", "CoCp(CNMe)⁻": "doublet"}, "in_ωB97M-V_eV": {"adiabatic ionisation energy": 6.03, "adiabatic electron affinity": 0.45}}, {"species": "CO", "name": "carbon monoxide", "spins": {"CO": "singlet", "CO⁺": "doublet"}, "in_ωB97M-V_eV": {"adiabatic ionisation energy": 14.21}, "notes": ["No form of CO⁻ was found that holds its electron and lies less than 1 eV above CO, in ωB97X-D3(BJ) and without zero-point energy."]}], "thresholds": [{"bond dissociation energy at 0 K": "CoCp(CO)(CNMe) → CoCp(CNMe) + CO", "eV": {"ωB97M-V": 1.05, "PBE0-D3(BJ)": 1.32, "r²SCAN-D4": 1.95, "B2GP-PLYP-D3(BJ)": 2.36}, "agreement": "They agree on its sign, and span 1.31 eV (125% of ωB97M-V's).", "of_which_eV": {"zero-point": -0.14, "spin–orbit": 0.0}}, {"dissociative ionisation": "e⁻ + CoCp(CO)(CNMe) → CoCp(CNMe)⁺ + CO + 2 e⁻", "eV": {"ωB97M-V": 7.08, "PBE0-D3(BJ)": 7.4, "r²SCAN-D4": 8.34, "B2GP-PLYP-D3(BJ)": 8.95}, "agreement": "They agree on its sign, and span 1.87 eV (26% of ωB97M-V's).", "of_which_eV": {"zero-point": -0.11, "spin–orbit": 0.0}, "dissociation_energy_of_CoCp(CO)(CNMe)⁺_into_these_in_ωB97M-V_eV": 1.18}, {"dissociative ionisation": "e⁻ + CoCp(CO)(CNMe) → CoCp(CNMe) + CO⁺ + 2 e⁻", "eV": {"ωB97M-V": 15.27, "PBE0-D3(BJ)": 15.3, "r²SCAN-D4": 15.79, "B2GP-PLYP-D3(BJ)": 16.38}, "agreement": "They agree on its sign, and span 1.11 eV (7% of ωB97M-V's).", "of_which_eV": {"zero-point": -0.14, "spin–orbit": 0.0}, "dissociation_energy_of_CoCp(CO)(CNMe)⁺_into_these_in_ωB97M-V_eV": 9.37}, {"dissociative attachment": "e⁻ + CoCp(CO)(CNMe) → CoCp(CNMe)⁻ + CO", "eV": {"ωB97M-V": 0.6, "PBE0-D3(BJ)": 0.86, "r²SCAN-D4": 1.24, "B2GP-PLYP-D3(BJ)": 2.08}, "agreement": "They agree on its sign, and span 1.48 eV (247% of ωB97M-V's).", "of_which_eV": {"zero-point": -0.23, "spin–orbit": 0.0}, "dissociation_energy_of_CoCp(CO)(CNMe)⁻_into_these_in_ωB97M-V_eV": 0.8}, {"ion pair": "e⁻ + CoCp(CO)(CNMe) → CoCp(CNMe)⁻ + CO⁺ + e⁻", "eV": {"ωB97M-V": 14.81, "PBE0-D3(BJ)": 14.84, "r²SCAN-D4": 15.07, "B2GP-PLYP-D3(BJ)": 16.1}, "agreement": "They agree on its sign, and span 1.29 eV (9% of ωB97M-V's).", "of_which_eV": {"zero-point": -0.22, "spin–orbit": 0.0}}]}, {"parts": [{"species": "CoCp(CO)", "name": "carbonyl(cyclopentadienyl)cobalt", "spins": {"CoCp(CO)": "triplet", "CoCp(CO)⁺": "quartet", "CoCp(CO)⁻": "doublet"}, "in_ωB97M-V_eV": {"adiabatic ionisation energy": 7.19, "adiabatic electron affinity": 0.83}}, {"species": "CNMe", "name": "methyl isocyanide", "spins": {"CNMe": "singlet", "CNMe⁺": "doublet", "CNMe⁻": "doublet"}, "in_ωB97M-V_eV": {"adiabatic ionisation energy": 11.43, "adiabatic electron affinity, to CNMe⁻ (as loosely held pieces)": -0.23}, "notes": ["CNMe⁻ has 1 stretched or broken N–C bond (3.40 Å). Without the long bond, its pieces are CN (Hirshfeld charge -0.92) and CH3 (Hirshfeld charge -0.08).", "In the search's def2-SVP, the lowest form with the neutral's bonds is a doublet 0.9 eV higher, which may not be a minimum."]}], "thresholds": [{"bond dissociation energy at 0 K": "CoCp(CO)(CNMe) → CoCp(CO) + CNMe", "eV": {"ωB97M-V": 1.15, "PBE0-D3(BJ)": 1.35, "r²SCAN-D4": 1.89, "B2GP-PLYP-D3(BJ)": 2.49}, "agreement": "They agree on its sign, and span 1.34 eV (117% of ωB97M-V's).", "of_which_eV": {"zero-point": -0.11, "spin–orbit": 0.0}}, {"dissociative ionisation": "e⁻ + CoCp(CO)(CNMe) → CoCp(CO)⁺ + CNMe + 2 e⁻", "eV": {"ωB97M-V": 8.34, "PBE0-D3(BJ)": 8.62, "r²SCAN-D4": 9.46, "B2GP-PLYP-D3(BJ)": 10.24}, "agreement": "They agree on its sign, and span 1.90 eV (23% of ωB97M-V's).", "of_which_eV": {"zero-point": -0.11, "spin–orbit": 0.0}, "dissociation_energy_of_CoCp(CO)(CNMe)⁺_into_these_in_ωB97M-V_eV": 2.44}, {"dissociative ionisation": "e⁻ + CoCp(CO)(CNMe) → CoCp(CO) + CNMe⁺ + 2 e⁻", "eV": {"ωB97M-V": 12.58, "PBE0-D3(BJ)": 12.53, "r²SCAN-D4": 12.95, "B2GP-PLYP-D3(BJ)": 13.76}, "agreement": "They agree on its sign, and span 1.23 eV (10% of ωB97M-V's).", "of_which_eV": {"zero-point": -0.11, "spin–orbit": 0.0}, "dissociation_energy_of_CoCp(CO)(CNMe)⁺_into_these_in_ωB97M-V_eV": 6.68}, {"dissociative attachment": "e⁻ + CoCp(CO)(CNMe) → CoCp(CO)⁻ + CNMe", "eV": {"ωB97M-V": 0.32, "PBE0-D3(BJ)": 0.54, "r²SCAN-D4": 0.82, "B2GP-PLYP-D3(BJ)": 2.14}, "agreement": "They agree on its sign, and span 1.82 eV (569% of ωB97M-V's).", "of_which_eV": {"zero-point": -0.18, "spin–orbit": -0.01}, "dissociation_energy_of_CoCp(CO)(CNMe)⁻_into_these_in_ωB97M-V_eV": 0.52}, {"dissociative attachment": "e⁻ + CoCp(CO)(CNMe) → CoCp(CO) + CNMe⁻ (as loosely held pieces)", "eV": {"ωB97M-V": 1.38, "PBE0-D3(BJ)": 1.67, "r²SCAN-D4": 1.98, "B2GP-PLYP-D3(BJ)": 2.66}, "agreement": "They agree on its sign, and span 1.28 eV (93% of ωB97M-V's).", "of_which_eV": {"zero-point": -0.37, "spin–orbit": 0.0}, "dissociation_energy_of_CoCp(CO)(CNMe)⁻_into_these_in_ωB97M-V_eV": 1.58}, {"ion pair": "e⁻ + CoCp(CO)(CNMe) → CoCp(CO)⁺ + CNMe⁻ (as loosely held pieces) + e⁻", "eV": {"ωB97M-V": 8.57, "PBE0-D3(BJ)": 8.94, "r²SCAN-D4": 9.56, "B2GP-PLYP-D3(BJ)": 10.41}, "agreement": "They agree on its sign, and span 1.84 eV (21% of ωB97M-V's).", "of_which_eV": {"zero-point": -0.37, "spin–orbit": 0.0}}]}], "notes": ["In ωB97M-V the lowest dissociative ionisation here is e⁻ + CoCp(CO)(CNMe) → CoCp(CNMe)⁺ + CO + 2 e⁻, at 7.08 eV. It's the lowest in the other methods too.", "In ωB97M-V the lowest dissociative attachment here is e⁻ + CoCp(CO)(CNMe) → CoCp(CO)⁻ + CNMe, at 0.32 eV. Another is lower in B2GP-PLYP-D3(BJ)."]}, "structures": [{"species": "CoCp(CO)(CNMe)", "spin": "singlet", "in_ωB97X-D3(BJ)": {"parts": [{"part": "Co", "count": 1, "Hirshfeld_charge_e": -0.02}, {"part": "Cp", "count": 1, "distances_Å": {"Co–C": [2.062, 2.076, 2.108, 2.11, 2.115]}, "Hirshfeld_charge_e": -0.04}, {"part": "CO", "count": 1, "distances_Å": {"Co–C": 1.736}, "Hirshfeld_charge_e": -0.07}, {"part": "CNMe", "count": 1, "distances_Å": {"Co–C": 1.795}, "Hirshfeld_charge_e": 0.14}], "angles_degrees": {"C–Co–C": [93], "C–Co–Cp": [132, 135]}, "zero_point_energy_eV": 3.869, "atoms_Å": "Co 0.000 0.000 0.000; C 0.581 -2.016 0.201; C 0.998 -1.293 1.335; C -0.176 -0.713 1.941; C -1.321 -1.123 1.211; C -0.849 -1.877 0.097; H 1.220 -2.557 -0.496; H 2.022 -1.171 1.686; H -0.180 -0.088 2.835; H -2.357 -0.865 1.427; H -1.470 -2.317 -0.684; C -0.292 0.385 -1.667; O -0.490 0.631 -2.773; C 0.572 1.660 0.374; N 0.945 2.733 0.637; C 1.403 4.040 0.942; H 1.267 4.693 0.068; H 2.471 4.014 1.206; H 0.833 4.451 1.788"}}, {"species": "CoCp(CO)(CNMe)⁺", "spin": "doublet", "⟨S²⟩_in_ωB97M-V": 0.78, "spins_relaxed": ["doublet", "quartet"], "starts_relaxed": {"by the learned potential": 64, "by DFT": 5}, "in_ωB97X-D3(BJ)": {"parts": [{"part": "Co", "count": 1, "Hirshfeld_charge_e": 0.18, "Hirshfeld_spin": 0.97}, {"part": "Cp", "count": 1, "distances_Å": {"Co–C": [2.065, 2.072, 2.115, 2.137, 2.141]}, "Hirshfeld_charge_e": 0.32, "Hirshfeld_spin": 0.02}, {"part": "CO", "count": 1, "distances_Å": {"Co–C": 1.843}, "Hirshfeld_charge_e": 0.16, "Hirshfeld_spin": 0.01}, {"part": "CNMe", "count": 1, "distances_Å": {"Co–C": 1.897}, "Hirshfeld_charge_e": 0.34, "Hirshfeld_spin": 0.01}], "angles_degrees": {"C–Co–C": [99], "C–Co–Cp": [127, 128]}, "zero_point_energy_eV": 3.887, "atoms_Å": "Co 0.000 0.000 0.000; C 0.792 -1.905 0.464; C 0.848 -1.028 1.578; C -0.512 -0.685 1.958; C -1.376 -1.273 1.034; C -0.564 -1.993 0.064; H 1.646 -2.343 -0.054; H 1.750 -0.726 2.111; H -0.797 -0.044 2.793; H -2.463 -1.185 1.013; H -0.947 -2.570 -0.779; C -1.109 0.487 -1.389; O -1.830 0.755 -2.212; C 0.676 1.716 0.443; N 1.089 2.750 0.736; C 1.599 4.037 1.094; H 1.782 4.613 0.177; H 2.537 3.907 1.651; H 0.857 4.551 1.719"}}, {"species": "CoCp(CO)(CNMe)⁻", "spin": "doublet", "⟨S²⟩_in_ωB97M-V": 1.36, "starts_relaxed": {"by the learned potential": 32, "by DFT": 3}, "in_ωB97X-D3(BJ)": {"parts": [{"part": "Co", "count": 1, "Hirshfeld_charge_e": 0.0, "Hirshfeld_spin": 1.49}, {"part": "Cp", "count": 1, "distances_Å": {"Co–C": [2.325, 2.325, 2.327, 2.364, 2.384]}, "Hirshfeld_charge_e": -0.46, "Hirshfeld_spin": 0.14}, {"part": "CO", "count": 1, "distances_Å": {"Co–C": 1.8}, "Hirshfeld_charge_e": -0.21, "Hirshfeld_spin": -0.15}, {"part": "CNMe", "count": 1, "distances_Å": {"Co–C": 1.839}, "Hirshfeld_charge_e": -0.33, "Hirshfeld_spin": -0.48}], "angles_degrees": {"C–Co–C": [100], "C–Co–Cp": [129, 131]}, "zero_point_energy_eV": 3.7, "atoms_Å": "Co 0.000 0.000 0.000; C -0.152 -1.473 1.792; C 0.193 -2.280 0.671; C -0.859 -2.184 -0.279; C -1.876 -1.349 0.274; C -1.450 -0.930 1.561; H 0.454 -1.328 2.688; H 1.135 -2.814 0.533; H -0.885 -2.662 -1.260; H -2.812 -1.073 -0.213; H -1.990 -0.254 2.227; C 1.442 0.142 -1.069; O 2.352 0.341 -1.763; C -0.459 1.773 0.166; N -0.710 2.958 0.349; C -0.125 3.798 1.381; H 0.601 3.244 2.006; H -0.917 4.202 2.034; H 0.392 4.657 0.919"}}], "notes_on_the_results": {"doubts": ["ωB97M-V lies 0.36 eV outside the other functionals' range for e⁻ + CoCp(CO)(CNMe) → CoCp(CO)⁺ + CNMe⁻ (as loosely held pieces) + e⁻ (and over 0.3 eV for 1 more threshold), so the main value is unsure. In smaller compounds of transition metals where it did so, CCSD(T) usually lay towards the others.", "The double hybrid lies 2.14 eV outside the other functionals' range for the adiabatic electron affinity (and over 0.6 eV for the adiabatic ionisation energy, the vertical ionisation energy and 10 thresholds). Either side may be wrong, as where one determinant describes a species badly.", "In ωB97M-V, CoCp(CO)(CNMe)⁻ is a mixture of spins (⟨S²⟩ is 1.36, against 0.75 for a pure doublet), and no energy is corrected for that.", "In the reference determinant of B2GP-PLYP-D3(BJ), Co(CO)(CNMe) is a mixture of spins (⟨S²⟩ is 1.02, against 0.75 for a pure doublet), which makes B2GP-PLYP-D3(BJ) less sure.", "The methods disagree on the spin of Co(CO)(CNMe)⁻: the triplet is lower in B2GP-PLYP-D3(BJ), by up to 1.20 eV. The relaxed Co(CO)(CNMe)⁻ is taken as the singlet in every method.", "In ωB97M-V, Co(CO)(CNMe)⁻ is a mixture of spins (⟨S²⟩ is 1.25, against 0.00 for a pure singlet), and no energy is corrected for that.", "In ωB97M-V, CoCp(CNMe)⁻ is a mixture of spins (⟨S²⟩ is 1.29, against 0.75 for a pure doublet), and no energy is corrected for that.", "The methods disagree on the spin of CoCp(CO)⁺: the doublet is lower in r²SCAN-D4, by up to 0.11 eV. The relaxed CoCp(CO)⁺ is taken as the quartet in every method.", "In ωB97M-V, CoCp(CO)⁻ is a mixture of spins (⟨S²⟩ is 0.94, against 0.75 for a pure doublet), and no energy is corrected for that.", "In B2GP-PLYP-D3(BJ), CoCp(CO)(CNMe)⁺ at the neutral's structure slid away from the electronic state that it started in.", "In ωB97M-V, CoCp(CO)(CNMe) at the anion's structure is a mixture of spins (⟨S²⟩ is 0.32, against 0.00 for a pure singlet), and no energy is corrected for that."]}, "run_times": ["ωB97X-D3(BJ) relaxations of a neutral species, with its vibrations, and its single points in four functionals and with spin–orbit coupling, and its ions at that structure, its Hartree–Fock orbitals and its dipole in small fields, in PySCF (19 atoms): 1,621 s on 16 vCPUs (AMD EPYC).", "search over the ions' shapes, conformers and spins, with the learned potential OrbMol-v2, 6 runs (6 to 19 atoms): 18 to 170 s each on 4 vCPUs (AMD EPYC, Intel Xeon).", "ωB97X-D3(BJ) relaxations of a cation, with its vibrations, and its single points in four functionals and with spin–orbit coupling, in PySCF (19 atoms): 1,705 s on 16 vCPUs (AMD EPYC).", "ωB97X-D3(BJ) relaxations of an anion, with its vibrations, and its single points in four functionals and with spin–orbit coupling, in PySCF (19 atoms): 3,348 s on 16 vCPUs (Intel Xeon).", "search over shapes, conformers and spins, with the learned potential OrbMol-v2 (9 atoms): 26 s on 4 vCPUs (AMD EPYC).", "ωB97X-D3(BJ) relaxations of a neutral species, with its vibrations, and its single points in four functionals and with spin–orbit coupling, and its ions at that structure, its Hartree–Fock orbitals and its dipole in small fields, in PySCF, 4 runs (2 to 10 atoms): 21 to 2,395 s each on 4 vCPUs (AMD EPYC).", "ωB97X-D3(BJ) relaxations of a cation, with its vibrations, and its single points in four functionals and with spin–orbit coupling, in PySCF, 4 runs (2 to 10 atoms): 26 to 1,642 s each on 4 vCPUs (AMD EPYC).", "ωB97X-D3(BJ) relaxations of an anion, with its vibrations, and its single points in four functionals and with spin–orbit coupling, in PySCF, 3 runs (6 to 10 atoms): 338 to 3,150 s each on 4 vCPUs (AMD EPYC).", "ωB97X-D3(BJ) relaxations of a neutral species, with its vibrations, and its single points in four functionals and with spin–orbit coupling, and its ions at that structure, its Hartree–Fock orbitals and its dipole in small fields, in PySCF, 2 runs (13 to 17 atoms): 2,057 to 2,446 s each on 8 vCPUs (AMD EPYC).", "ωB97X-D3(BJ) relaxations of a cation, with its vibrations, and its single points in four functionals and with spin–orbit coupling, in PySCF, 2 runs (13 to 17 atoms): 1,116 to 1,313 s each on 8 vCPUs (AMD EPYC).", "ωB97X-D3(BJ) relaxations of an anion, with its vibrations, and its single points in four functionals and with spin–orbit coupling, in PySCF, 2 runs (13 to 17 atoms): 1,872 to 2,726 s each on 8 vCPUs (AMD EPYC).", "ωB97X-D3(BJ) relaxations of an anion, in PySCF (2 atoms): 14 s on 4 vCPUs (AMD EPYC).", "a repeat of two charges' ωB97M-V single points, for the orbital between them, in PySCF (19 atoms): 408 s on 16 vCPUs (AMD EPYC)."]}